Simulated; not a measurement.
{"formula": "C4H6CuN8", "space_group": "P2_1/c", "property": "refractive index and optical absorption", "method": {"name": "r²SCAN+rVV10 by independent particles, moved to HSE06's gap, without excitons, local fields, phonons or spin–orbit coupling", "program": "dft", "known_error": "We have no test on magnets, and in our tests on 54 other crystals with direct gaps over 1.2 eV, it missed the refractive index measured below the gap by 3% on average."}, "notes": ["The onsets share the error of HSE06's gap. In our tests on 44 magnetic insulators of 3d metals, HSE06 missed the measured gap, mostly an edge of absorption, by 0.7 eV on average, and was usually too wide.", "The remaining notes are on the crystal's structure and ground state.", "Without a U, the gap in r²SCAN+rVV10 of a compound with moments on an open d shell can be several times too narrow.", "r²SCAN+rVV10 can choose the wrong magnetic order, or give one to a crystal that really has none."], "caution": "Some of these results are doubtful; see the notes after them.", "structure": {"cell": {"a": 6.709, "b": 9.668, "c": 6.736, "beta": 110.38}, "sites": [["Cu", "2a", 0, 0, 0], ["C", "4e", 0.1375, 0.2133, 0.4071], ["C", "4e", 0.2612, 0.505, 0.0179], ["N", "4e", 0.1141, 0.1667, 0.9052], ["N", "4e", 0.1482, 0.0826, 0.3792], ["N", "4e", 0.2788, 0.5922, 0.5501], ["N", "4e", 0.3565, 0.5941, 0.1282], ["H", "4e", 0.2956, 0.6905, 0.6088], ["H", "4e", 0.3075, 0.5959, 0.4107], ["H", "4e", 0.3938, 0.5317, 0.6522]], "relaxed_in": "r²SCAN+rVV10", "starting_structure": "a measured one from the Crystallography Open Database"}, "values": {"refractive_index_at_long_wavelengths": 1.71, "electronic_permittivity": 2.92, "refractive_index_at_589_nm": 1.74, "refractive_index_at_589_nm_by_polarisation": {"at 32° from a": 1.52, "at 52° from c": 1.65, "along b": 2.01}, "birefringence_at_long_wavelengths": 0.453, "birefringence_at_589_nm": 0.488, "abbe_number": 35, "onset_of_direct_absorption_at_1_per_μm_eV": 4.1, "onset_above_band_gap_eV": 0.24, "onset_of_direct_absorption_at_10_per_μm_eV": 4.51, "direct_absorption_at_589_nm_per_μm": 0, "efficiency_of_an_ideal_solar_cell_0.5_μm_thick_by_direct_absorption_percent": 0.0}, "ground_state": {"method": "r²SCAN+rVV10", "program": "dft", "energy_above_hull_meV_per_atom": 222, "magnetic_order": "ferromagnetic", "kind_of_order_is_decided_in_this_method": false}, "notes_on_the_results": {"notes": ["Every transition is moved up by 2.04 eV, which makes the least direct gap 4.03 eV, as in HSE06. The band gap in HSE06 is 3.87 eV, and without a phonon or the flip of a spin nothing is absorbed between the two.", "The transition across r²SCAN+rVV10's least direct gap, at Γ, is forbidden or nearly so: its Kane energy 2|p|²/m is under 0.01 eV. No transition at that point up to 3.0 eV higher has a mean Kane energy of 1 eV.", "Some polarisation reaches 1 per μm at 4.07 eV, and at 5.11 eV all of them do, a spread of 1.04 eV. The first polarisation lies along b and the last at 8° from a, 90° apart. In between, the strongest absorption falls back to 0.00 per μm, at 4.37 eV.", "Up to 11 eV, the mean ε₂, smoothed by 0.1 eV, has peaks of 1.1 at 4.7 eV, 0.88 at 6.6 eV, 6.5 at 8.1 eV and 3.1 at 9.2 eV.", "The shift exceeds the gap that it corrects, so the strength of the absorption near the edge is uncertain. Where that absorption is strong, the index is uncertain too, even at long wavelengths. In a magnet one shift for all transitions is crude, and those within an ion's own shell, which colour many such crystals, are missing. Local fields would lower the index and the absorption most for light polarised perpendicular to its layers. In our tests on four layered semiconductors, that index less the one within the layers was 0.2 to 0.6 too high, so a large birefringence may be half the real one, and a small one many times too small or of the wrong sign.", "The remaining notes are on the crystal's structure and ground state.", "Its volume ends 10% smaller and its cell's c ends 7% shorter than in the measured structure from which it began. The calculation leaves out thermal and zero-point expansion.", "The magnetic order is undecided, since the lowest states are too close to rank with confidence.", "The gap depends on the order: in r²SCAN+rVV10 and on the same k-points, another state, with opposed spins and no net moment, has a gap that is 0.08 eV wider."]}, "run_times": {"this_property": ["HSE06 single point with band energies (38 atoms, 3×3×3 k-mesh, bands at 8 k-points, spin-polarised): 51 s on 16 vCPUs (AMD EPYC).", "r²SCAN+rVV10 single point with independent-particle optics (38 atoms, 96 k-points, 48-point k-mesh for the optics, 179 bands, k·p interpolation between the k-points, spin-polarised): 60 s on 16 vCPUs (AMD EPYC).", "r²SCAN+rVV10 single point with independent-particle optics (38 atoms, 96 k-points, 1 k-point for the optics, 51 empty bands, spin-polarised): 73 s on 16 vCPUs (AMD EPYC).", "Together these used 49 vCPU-minutes."]}}